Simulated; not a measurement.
{"formula": "TaRhSi", "space_group": "P2_1/m", "property": "optical response and colour of a metal", "method": {"name": "r²SCAN", "program": "dft", "known_error": "In our tests on 21 metals, its reflectance near 633 nm missed the measured one by 4 percentage points in the median, but by 19 to 28 in copper, TiN and AuAl₂, and in an earlier test by 38 in VN."}, "notes": ["The spectrum is that of independent particles, without local fields or spin–orbit coupling. The free electrons' damping isn't calculated, but taken as 0.1 eV. The transitions between bands are smeared by 0.1 eV, and their lifetimes, which would smooth peaks and dips, are left out.", "A reflectance is a flat surface's at normal incidence, and the colour is that of its mirror reflection in daylight. They and ε are means over polarisations. The film is free-standing and has that mean ε, and the sunlight is AM1.5G. The sphere is far smaller than the wavelength, and a value for a range is a mean over photon energy.", "The lowest plasmon is taken as the first energy at which ε₁ rises through zero with an ε₂ under 2, or under 5 if that zero is sharp. The strongest peak of energy loss can lie far higher. Over 8 eV ε₁ often grazes zero, so the plasmon can be many eV wide, and another zero could have counted. Its energy hasn't been tested against measurement."], "values": {"unscreened_plasma_energy_of_free_electrons_eV": 1.96, "least_unscreened_plasma_energy_over_polarisations_eV": 1.29, "polarisation_of_plasmon_and_onset": "in the direction in which the crystal conducts best", "lowest_plasmon_eV": 22.07, "interband_onset_eV": null, "reflectance_percent": {"450 nm": 52, "550 nm": 56, "633 nm": 56, "650 nm": 56}, "permittivity_at_633_nm": {"ε1": 11, "ε2": 29}, "interband_ε2": {"0.5 eV": 39, "0.75 eV": 26, "1 eV": 25, "1.25 eV": 25, "1.5 eV": 25, "2 eV": 29, "3 eV": 19, "5 eV": 10}, "colour_CIELAB": {"L*": 79, "a*": 0, "b*": 3, "C*": 3}, "sunlight_absorbed_by_an_opaque_piece_percent": 46, "daylight_through_a_10_nm_film_percent": 16, "width_of_hyperbolic_range_eV": 0.0, "absorption_of_a_small_sphere_in_water_um2_per_um3": {"400 to 700 nm": 10, "700 to 1350 nm": 3.2}, "mean_interband_ε2_from_800_to_2500_nm": 27}, "structure": {"cell": {"a": 6.388, "b": 3.75, "c": 10.929, "beta": 90.41}, "sites": [["Ta", "2e", 0.0184, 0.25, 0.2086], ["Ta", "2e", 0.5292, 0.25, 0.1162], ["Ta", "2e", 0.6493, 0.25, 0.4239], ["Rh", "2e", 0.0135, 0.25, 0.5928], ["Rh", "2e", 0.1455, 0.25, 0.9584], ["Rh", "2e", 0.6343, 0.25, 0.7065], ["Si", "2e", 0.2357, 0.25, 0.4161], ["Si", "2e", 0.2723, 0.25, 0.75], ["Si", "2e", 0.7622, 0.25, 0.9149]], "relaxed_in": "r²SCAN", "starting_structure": "a calculated one from the Alexandria database"}, "ground_state": {"method": "r²SCAN", "program": "dft", "energy_above_hull_meV_per_atom": 38, "magnetic_order": "none"}, "notes_on_the_results": {"notes": ["The free electrons' plasma energy is 1.96 eV (2.7 along b, 1.5 at 12° from c and 1.3 at 12° from a). The plasmon is given for light polarised in the direction in which the crystal conducts best. That polarisation's ε₁ first rises through zero at 0.72 eV, but with an ε₂ of 31 that is too damped to count as a plasmon. The lowest zero that is sharp, or has little loss, is the plasmon at 22.07 eV.", "For light polarised in the direction in which the crystal conducts best, the ε₂ of the transitions between bands is already over 1 at 0.3 eV, the lowest energy that is looked at, so no onset is given. A clear window, in which it stays under 1 just above the plasmon, is looked for only where the plasmon lies under 5 eV.", "The absorption of a small sphere of it in water has no strong, clear peak between 0.5 and 5 eV, but rises to 48 μm² per μm³ by 5 eV. The sphere's plasmon needs ε₁ near −3.5 and a small ε₂.", "From 3.64 eV to 5.39 eV, ε₁ is negative for one polarisation and positive for another, and that is the widest of several such stretches. But to count as hyperbolic it has to be larger in size than ε₂ in both, and no such range is 0.05 eV wide. Within that stretch it comes nearest at 4.76 eV, where ε is −1.8 + 11i at 12° from c and 2.3 + 11i along b.", "The remaining notes are on the crystal's structure and ground state.", "The crystal lies 38 meV per atom above another structure of this formula, a measured one (COD 1522285) in space group Pnma."]}, "run_times": {"this_property": ["r²SCAN single point with independent-particle optics (18 atoms, 224 k-points, 56-point k-mesh for the optics, 245 bands, k·p interpolation between the k-points): 67 s on 16 vCPUs (Intel Xeon)."]}}